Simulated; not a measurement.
{"formula": "CrTa2O5N", "space_group": "Cm", "property": "electric field gradients and quadrupole couplings", "method": {"name": "r²SCAN+U (U = 1 eV on Cr)", "program": "dft", "known_error": "In our tests on 74 crystals, none a known magnet or with a U, 83 quadrupole couplings lay typically 10% from the measured ones, but small ones can be far off, and in four salts with nearly degenerate d orbitals Fe's Mössbauer splittings were mostly 1.6 to 3 times too large."}, "notes": ["The gradients are for atoms at rest. Vzz is the tensor's principal value of largest size. A coupling is the size of eQVzz/h, for the isotope's tabulated quadrupole moment Q (Stone, IAEA, INDC(NDS)-0833, 2021). A site's number counts its element's sites in the structure's order.", "Spin–orbit coupling is left out, which can move the gradients at and beside Ta. In our tests it moved some heavy elements' by next to nothing, and Bi's in Bi₂Se₃ by over half.", "The gradients are those of the magnetic state, whose order, uneven filling of the orbitals or slight distortion can give a site a gradient or an asymmetry that the structure's symmetry forbids. Where it makes a site's atoms differ, the largest is given. An NQR line leaves out the hyperfine field of that order, which would split it.", "The remaining notes are on the crystal's structure and ground state.", "In our tests on oxides, the gap in r²SCAN with a U missed measured ones by 0.5 eV on average, and was about as often too wide as too narrow.", "r²SCAN+U can choose the wrong magnetic order, or give one to a crystal that really has none."], "caution": "Some of these results are doubtful; see the notes after them.", "structure": {"cell": {"a": 6.648, "b": 6.651, "c": 9.15, "beta": 90.41}, "sites": [["Cr", "2a", 0, 0, 0], ["Cr", "2a", 0.498, 0, 0.4989], ["Ta", "2a", 0.0062, 0, 0.3319], ["Ta", "2a", 0.5109, 0, 0.1547], ["Ta", "2a", 0.5158, 0, 0.8247], ["Ta", "2a", 0.9901, 0, 0.6692], ["O", "2a", 0.2983, 0, 0.3325], ["O", "2a", 0.3026, 0, 0.6658], ["O", "2a", 0.3028, 0, 0.0028], ["O", "2a", 0.6952, 0, 0.3315], ["O", "4b", 0.0006, 0.1944, 0.4976], ["O", "4b", 0.0043, 0.195, 0.8317], ["O", "4b", 0.4984, 0.3045, 0.17], ["N", "2a", 0.699, 0, 0.0002], ["N", "2a", 0.6985, 0, 0.663]], "relaxed_in": "r²SCAN+U (U = 1 eV on Cr)", "starting_structure": "a calculated one from the Alexandria database"}, "values": {"sites": {"Cr1": {"Vzz_1e21_V_per_m2": -3.88, "asymmetry": 0.03, "isotope": "53Cr", "quadrupole_coupling_size_MHz": 14.1, "highest_NQR_line_MHz": 7.03}, "Cr2": {"Vzz_1e21_V_per_m2": -3.55, "asymmetry": 0.88, "isotope": "53Cr", "quadrupole_coupling_size_MHz": 12.9, "highest_NQR_line_MHz": 7.23}, "Ta1": {"Vzz_1e21_V_per_m2": 12.0, "asymmetry": 0.93, "isotope": "181Ta", "quadrupole_coupling_size_MHz": 918, "highest_NQR_line_MHz": 178}, "Ta2": {"Vzz_1e21_V_per_m2": -16.9, "asymmetry": 0.46, "isotope": "181Ta", "quadrupole_coupling_size_MHz": 1297, "highest_NQR_line_MHz": 272}, "Ta3": {"Vzz_1e21_V_per_m2": -21.4, "asymmetry": 0.22, "isotope": "181Ta", "quadrupole_coupling_size_MHz": 1642, "highest_NQR_line_MHz": 350}, "Ta4": {"Vzz_1e21_V_per_m2": 21.0, "asymmetry": 0.71, "isotope": "181Ta", "quadrupole_coupling_size_MHz": 1611, "highest_NQR_line_MHz": 327}, "O1": {"Vzz_1e21_V_per_m2": -3.17, "asymmetry": 0.76, "isotope": "17O", "quadrupole_coupling_size_MHz": 1.96, "highest_NQR_line_MHz": 0.54}, "O2": {"Vzz_1e21_V_per_m2": 3.48, "asymmetry": 1.0, "isotope": "17O", "quadrupole_coupling_size_MHz": 2.15, "highest_NQR_line_MHz": 0.57}, "O3": {"Vzz_1e21_V_per_m2": 3.16, "asymmetry": 0.84, "isotope": "17O", "quadrupole_coupling_size_MHz": 1.96, "highest_NQR_line_MHz": 0.532}, "O4": {"Vzz_1e21_V_per_m2": 3.56, "asymmetry": 0.97, "isotope": "17O", "quadrupole_coupling_size_MHz": 2.21, "highest_NQR_line_MHz": 0.586}, "O5": {"Vzz_1e21_V_per_m2": 4.41, "asymmetry": 0.97, "isotope": "17O", "quadrupole_coupling_size_MHz": 2.73, "highest_NQR_line_MHz": 0.726}, "O6": {"Vzz_1e21_V_per_m2": -4.47, "asymmetry": 0.89, "isotope": "17O", "quadrupole_coupling_size_MHz": 2.77, "highest_NQR_line_MHz": 0.746}, "O7": {"Vzz_1e21_V_per_m2": -4.27, "asymmetry": 0.88, "isotope": "17O", "quadrupole_coupling_size_MHz": 2.64, "highest_NQR_line_MHz": 0.714}, "N1": {"Vzz_1e21_V_per_m2": -2.95, "asymmetry": 0.01, "Vzz_axis": "at 30° to its shortest bond (to Ta)", "isotope": "14N", "quadrupole_coupling_size_MHz": 1.46, "highest_NQR_line_MHz": 1.1}, "N2": {"Vzz_1e21_V_per_m2": -2.81, "asymmetry": 0.15, "Vzz_axis": "at 15° to its shortest bond (to Ta)", "isotope": "14N", "quadrupole_coupling_size_MHz": 1.39, "highest_NQR_line_MHz": 1.09}}}, "ground_state": {"method": "r²SCAN+U", "program": "dft", "energy_above_hull_meV_per_atom": 50, "magnetic_order": "antiferromagnetic"}, "notes_on_the_results": {"notes": ["By Löwdin's projections, N1's p orbital along the axis of Vzz holds 1.47 electrons, and the two across it 1.37 each on average; N2's p orbital along the axis of Vzz holds 1.45 electrons, and the two across it 1.39 each on average. These counts move charge from anions to cations, so they compare only between sites with like neighbours, and to about 0.03 electron. In our tests an imbalance of under 0.2 electron followed the gradient poorly.", "Where the asymmetry is near 1, Vzz's sign and axis say little.", "The remaining notes are on the crystal's structure and ground state.", "Another structure of this formula, one from the Materials Project in space group Pmn2_1, lies 9 meV per atom below the crystal.", "In rougher runs, whose k-points may differ, another magnetic order lies only 1.1 meV per Cr above the one that is given, and has a gap in r²SCAN+U that is about 0.3 eV narrower."]}, "run_times": {"this_property": ["r²SCAN+U single point with electric field gradients (36 atoms, 120 k-points, spin-polarised): 3.8 min on 16 vCPUs (Intel Xeon).", "r²SCAN+U single point (36 atoms, 120 k-points, spin-polarised): 3.7 min on 16 vCPUs (Intel Xeon).", "Together these used 2.0 vCPU-hours."]}}